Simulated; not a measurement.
{"formula": "CuZnMnSnSe4", "space_group": "I-4", "property": "lattice thermal conductivity", "of": {"temperature_K": 600}, "method": {"name": "the phonons' Boltzmann equation with three-phonon, four-phonon and isotope scattering but none by spins, and wave-like tunnelling between branches, on forces from r²SCAN+rVV10", "program": "The DFT code, phono3py 4.13 and FourPhonon 1.3, with our own scripts for the force constants", "known_error": "In our tests near 300 K, some in PBEsol, crystals that were too anharmonic for this method or had imaginary modes came out at 0.3 to 4 times the measured value."}, "notes": ["The crystal is taken as perfectly ordered, and any mixing of its elements on one kind of site, as in a solid solution, would usually lower the conductivity, and greatly if their masses differ widely.", "Wavevectors q are in the reciprocal axes of the conventional cell.", "The values leave out spin–orbit coupling.", "The remaining notes are on the crystal's structure and ground state.", "r²SCAN+rVV10 can choose the wrong magnetic order, or give one to a crystal that really has none."], "caution": "Some of these results are doubtful; see the notes after them.", "values": {"conductivity_W_per_m_K": null}, "structure": {"cell": {"a": 5.805, "c": 11.657}, "sites": [["Cu", "2a", 0, 0, 0], ["Zn", "2c", 0, 0.5, 0.25], ["Mn", "2d", 0, 0.5, 0.75], ["Sn", "2b", 0, 0, 0.5], ["Se", "8g", 0.2219, 0.2301, 0.1303]], "relaxed_in": "r²SCAN+rVV10", "starting_structure": "a calculated one from the Open Quantum Materials Database"}, "ground_state": {"method": "r²SCAN+rVV10", "program": "dft", "energy_above_hull_meV_per_atom": 99, "magnetic_order": "antiferromagnetic"}, "notes_on_the_results": {"notes": ["The conductivity isn't settled, since in displacements as large as thermal motion's at 600 K the cubic forces are 34.4% of the harmonic ones, and we trust force constants of the lattice at rest only up to 30%. The fitted force constants give no imaginary phonon.", "Its phonons' widths are on average 8.9% of their frequencies, where we trust this perturbation theory only up to 8%. Without four-phonon scattering, whose calculated rates are unsure once they are so high, the mean width would be 5.7%. The solution itself came to 0.67 W/(m K), as a mean over directions. That and the figures below may be far off, and count as no values. In our tests, crystals that were too anharmonic mostly came out at 0.4 to 0.9 times their measured conductivities, but CuI at 4 times. The force constants were fitted to the forces in 86 randomly displaced supercells, without the long-range forces of Born charges, for which the crystal's gap in r²SCAN+rVV10 is too narrow.", "By direction, the solution came to 0.75 W/(m K) in the plane of a and b, and 0.53 along c.", "The forces are those of the antiferromagnetic state that was calculated, at 0 K. Its spins then have less symmetry than the crystal, so the fit averages the force constants over their domains, and misses the harmonic forces by 3.7%. Heat that the spins carry is left out, and so is their scattering of phonons. That scattering would lower the lattice's part, above all where the spins are disordered. In our test at 300 K, MnF₂, MnO and MnTe, and NiO and Fe₂O₃ with a U, came out at 0.7 to 1.4 times their measured conductivities, but Cr₂O₃ at 3.4 times.", "The heat capacity is 1.67 MJ/(m³ K). In displacements as large as classical thermal motion's, the cubic forces are 34% of the harmonic ones. The strongest bonds set that figure, which says little of a loosely held atom. Over all the modes, most of which carry little heat, the phonons' widths are on average 8.9% of their frequencies, and would be 5.7% without four-phonon scattering. Four-phonon collisions make 23% of the scattering of those that carry the heat.", "Half of the heat is carried by phonons below 38 cm⁻¹, and nine tenths below 114, in a spectrum that reaches 224. Half is carried by free paths of over 2.7 nm, in modes that hold 2.7% of the heat capacity. Half is carried by phonons that are faster than 1.5 km/s, and half by those that live longer than 2.2 ps. These medians follow whichever modes still carry the heat, so more scattering can raise them.", "By frequency, in steps of 20 cm⁻¹ from zero, the shares of the heat are 22, 30, 13, 11, 7, 8 and 5%, with 3% above 140. By branch, counted from the lowest at each wavevector, the first 6 carry 12, 18, 29, 2, 4 and 4%, and the other 18 together 33%.", "These are the 8 modes with the largest shares of the heat on this mesh of 1,210 wavevectors, each with its number of equivalent wavevectors, its frequency, speed and lifetime, and their joint share: branch 3 at q = (1/11, 0, 0), ×4, 19 cm⁻¹, 3.7 km/s, 25 ps, 9.4%; branch 3 at q = (1/11, 0, 1/5), ×8, 28 cm⁻¹, 3.5 km/s, 6.5 ps, 3.9%; branch 3 at q = (0, 0, 1/5), ×2, 21 cm⁻¹, 3.6 km/s, 15 ps, 3.1%; branch 3 at q = (1/11, 1/11, 0), ×4, 27 cm⁻¹, 3.5 km/s, 7.8 ps, 2.2%; branch 3 at q = (2/11, 0, 0), ×4, 38 cm⁻¹, 3.3 km/s, 7.2 ps, 1.6%; branch 3 at q = (1/11, 1/11, 1/5), ×8, 33 cm⁻¹, 3.0 km/s, 3.2 ps, 1.2%; branch 1 at q = (1/11, 1/11, 0), ×4, 10 cm⁻¹, 1.3 km/s, 28 ps, 1.1%; branch 2 at q = (1/11, 0, 0), ×4, 8 cm⁻¹, 1.6 km/s, 14 ps, 1.0%. The modes nearest Γ also stand for the longer waves that the mesh misses, so their shares, and those of the lowest frequencies, depend on the mesh. The four-phonon rates are sampled at random, so the lifetime and share of a mode that is scattered mostly that way can be far off.", "It would be 22% higher without four-phonon scattering, the same with one isotope of each element, and 2% lower by relaxation times, which treat every collision as resisting the flow. Tunnelling between modes gives 32% of it, or 0.22 W/(m K), which is left out of the shares of the heat above. Our own correction for the longest sound waves, which phono3py's mesh samples poorly, gives 7% of the conductivity. In grains of 100 nm, whose walls scatter every phonon, it is 0.62 W/(m K), or 93% as much. That includes 0.22 W/(m K) of tunnelling, which was calculated again with the walls' scattering added to the modes' widths. Of the heat in those grains, tunnelling aside, half is carried below 42 cm⁻¹ and nine tenths below 117, and the lowest three branches carry 53%. With tunnelling, the conductivity within such a grain is 0.68 W/(m K) along a, 0.68 along b and 0.50 along c. Tunnelling isn't calculated again for the mean values without four-phonon scattering and with one isotope of each element, but is held at 0.22 W/(m K).", "By the fitted force constants, the lowest optical mode at Γ is 53 cm⁻¹, moving the atoms mostly perpendicular to c, with 51% of its kinetic energy on Se, 22% on Sn and 13% on Mn; and the lowest mode of the waves that double the cell, at the zone-boundary point q = (0, 0, 1), is 22 cm⁻¹, with 49% of its kinetic energy on Se, 35% on Sn and 16% on Cu. Under 40 cm⁻¹ the fit can be off by tens of cm⁻¹, and can hide a weak instability. A mode can be low because its atoms are heavy, so these shares needn't show which atom is held most loosely.", "At 600 K its phonons are strongly damped. Heat then also shifts their frequencies, which is left out, and can change the value by a third or more.", "A separate calculation of its harmonic spectrum, by frozen waves, found no imaginary mode at its own wavevectors.", "The remaining notes are on the crystal's structure and ground state.", "A non-collinear magnetic order, of which none was calculated, is likely to be lower.", "In its magnetic order, a distortion strains the crystal by up to 1.8% and shifts atoms by up to 0.08 Å, which is averaged out in the structure that is given.", "Calculated moments can open a gap as narrow as this crystal's in one that is really a metal, as r²SCAN's do in TaSe₂, though a real gap may also be wider."]}, "run_times": {"this_property": ["Drawing of randomly displaced supercells: 2 s on 4 vCPUs (AMD EPYC).", "r²SCAN+rVV10 single point, 90 runs (spin-polarised): from 82 s (64 atoms, 15 k-points) to 11 min (80 atoms, 40 k-points) on 16 vCPUs, summing to 4.8 h.", "phono3py and FourPhonon, phonon Boltzmann transport with three-phonon scattering and randomly sampled four-phonon processes, after a fit of force constants to given forces (8 atoms, 1,210 three-phonon q-points): 3.1 min on 16 vCPUs (Intel Xeon).", "Together these used 77 vCPU-hours."]}}